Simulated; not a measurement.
{"formula": "Pd2AgBi2", "space_group": "Immm", "property": "orbital make-up of the electronic states", "method": {"name": "r²SCAN, with Löwdin's projections of the states", "program": "our DFT code", "known_error": "In our tests on 61 crystals, our DFT code and VASP agreed within 0.05 eV on a centre and 1 point on a share nine times in ten, but another choice of orbitals often changes a share by 10 to 60% of itself, and typically moves a centre by 0.1 eV, or by 0.3 for an early metal's d and 0.7 for a metal's p."}, "notes": ["Our DFT code projects the states on free atoms' orbitals, made orthogonal by Löwdin's method, and our own script averages over energy, so counts and shares are approximate.", "A shell's centre is the mean energy of the middle 80% of its filled states, over all its element's atoms, and its marks are the means around their 10% and 90% points. Its count includes its share of the bonds, so a formally empty shell has one too.", "Energies are from the Fermi level, and states are counted down to −12 eV, or −17 for Bi 6s and Bi 6p. A shell may have gaps between its marks, so its centre is a mean and needn't be a level. Weight in a distant band can pull a mark far out, and the centre too.", "Densities of states are of both spins, and are converged to about 5%, except beside narrow peaks and in dips. Those at the Fermi level are averaged over about 0.1 eV, so beside a steep edge they take in its tail.", "The rest of the states lies in shells that aren't named, such as most elements' outer s, or in no orbital, as between the atoms. Most metals' empty p shells aren't projected on, so their neighbours' counts and shares take in part of that weight.", "These states are calculated without spin–orbit coupling, which would split Bi 6p."], "structure": {"cell": {"a": 4.134, "b": 6.244, "c": 8.151}, "sites": [["Pd", "4g", 0, 0.2803, 0], ["Ag", "2b", 0, 0.5, 0.5], ["Bi", "4i", 0, 0, 0.2935]], "relaxed_in": "r²SCAN", "starting_structure": "a calculated one from the Alexandria database"}, "values": {"filled_shells": {"Pd 4d": {"electrons_per_atom": 9.4, "centre_eV": -2.86, "lower_mark_eV": -4.7, "upper_mark_eV": -1.5}, "Ag 4d": {"electrons_per_atom": 9.8, "centre_eV": -4.76, "lower_mark_eV": -5.5, "upper_mark_eV": -2.9}, "Bi 6s": {"electrons_per_atom": 1.9, "centre_eV": -10.88, "lower_mark_eV": -12.3, "upper_mark_eV": -4.0}, "Bi 6p": {"electrons_per_atom": 3.1, "centre_eV": -3.3, "lower_mark_eV": -5.8, "upper_mark_eV": -0.6}}, "states_at_the_fermi_level_per_eV_per_atom": 0.42, "mean_states_per_eV_per_atom_in_ranges_from_the_fermi_level": {"−1.5 to 0 eV": 0.55, "−0.3 to 0 eV": 0.4, "0 to 0.3 eV": 0.4, "0 to 1.5 eV": 0.37}, "shares_at_the_fermi_level_percent": {"Bi 6p": 55, "Pd 4d": 25, "Bi 6s": 5, "Ag 4d": 3, "the rest": 13}, "states_at_the_fermi_level_per_eV_per_atom_of_its_element": {"Pd 4d": 0.26, "Ag 4d": 0.054, "Bi 6s": 0.048, "Bi 6p": 0.57}}, "ground_state": {"method": "r²SCAN", "program": "our DFT code", "energy_above_hull_meV_per_atom": 117, "magnetic_order": "none"}, "notes_on_the_results": {"notes": ["Within 1.5 eV of the Fermi level the density of states, per eV and atom and averaged over about 0.1 eV, is highest (0.76) at −1.10 eV. Within 1.5 eV of the Fermi level it is lowest (0.29) at the upper end of that range."]}, "run_times": {"this_property": ["Our DFT code, r²SCAN single point with density of states (5 atoms, 10×10×10 k-mesh, 19×19×19 k-mesh for the density of states): 41 s on 16 vCPUs (Intel Xeon)."]}}